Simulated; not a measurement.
{"formula": "ZnSnP2O7", "space_group": "P-1", "property": "elastic stiffness", "method": {"name": "r²SCAN, from the stresses under strains of about 1% with the atoms relaxed, at 0 K", "program": "dft", "known_error": "In our tests of r²SCAN on semiconductors and insulators without moments, the bulk modulus was typically 6% from the measured one (167 crystals), and the shear modulus 4%, mostly too high (57)."}, "notes": ["The constants are the independent ones, in Voigt's notation, with x along a and y in the plane of a and b.", "The first three moduli are a polycrystal's, as Hill's means of Reuss's and Voigt's bounds, and they give the sound speeds and the Debye temperature. The hydrostatic bulk modulus is a single crystal's, in the limit of zero pressure. The minimum conductivity is Cahill's estimate of what vibrations alone would carry in the same solid fully disordered, at high temperature, and isn't the crystal's.", "An elastically stable crystal can still have unstable vibrations.", "The values leave out spin–orbit coupling.", "The remaining notes are on the crystal's structure and ground state.", "The gap in r²SCAN is typically 20 to 30% too narrow, by our tests."], "caution": "Some of these results are doubtful; see the notes after them.", "values": {"bulk_modulus_GPa": 31.0, "shear_modulus_GPa": 19.2, "young_modulus_GPa": 47.8, "poisson_ratio": 0.24, "elastically_stable": true, "elastic_constants_GPa": {"C11": 69.6, "C12": 35.0, "C13": 14.2, "C22": 127, "C23": 30.0, "C33": 29.0, "C44": 42.8, "C55": 15.9, "C66": 27.6, "C14": -3.4, "C15": -11.4, "C16": -6.3, "C24": -17.6, "C25": -0.3, "C26": -6.6, "C34": 13.5, "C35": 6.0, "C36": -4.3, "C45": 0.1, "C46": 1.8, "C56": -4.8}, "density_g_per_cm3": 3.87, "hydrostatic_bulk_modulus_GPa": 19.4, "bulk_modulus_bounds_GPa": [19.4, 42.6], "shear_modulus_bounds_GPa": [11.5, 27.0], "universal_anisotropy_index": 8.0, "bulk_over_shear_modulus": 1.61, "young_moduli_along_x_y_z_GPa": [42.2, 62.7, 10.1], "linear_compressibilities_along_x_y_z_per_TPa": [4.45, -9.36, 56.2], "longitudinal_sound_speed_km_per_s": 3.83, "transverse_sound_speed_km_per_s": 2.23, "mean_sound_speed_km_per_s": 2.47, "debye_temperature_K": 306, "minimum_lattice_thermal_conductivity_W_per_m_K": 0.79}, "structure": {"cell": {"a": 6.816, "b": 6.854, "c": 7.269, "alpha": 70.4, "beta": 85.64, "gamma": 73.87}, "sites": [["Zn", "2i", 0.2106, 0.4609, 0.0798], ["Sn", "2i", 0.268, 0.7786, 0.4065], ["P", "2i", 0.1834, 0.3092, 0.7083], ["P", "2i", 0.3653, 0.8359, 0.8269], ["O", "2i", 0.033, 0.28, 0.5862], ["O", "2i", 0.0809, 0.4106, 0.8653], ["O", "2i", 0.2146, 0.834, 0.6846], ["O", "2i", 0.318, 0.0767, 0.8363], ["O", "2i", 0.3329, 0.4303, 0.5905], ["O", "2i", 0.3338, 0.6959, 0.0335], ["O", "2i", 0.413, 0.2179, 0.2352]], "relaxed_in": "r²SCAN", "starting_structure": "a calculated one from the Materials Project"}, "ground_state": {"method": "r²SCAN", "program": "dft", "energy_above_hull_meV_per_atom": 39, "magnetic_order": "none"}, "notes_on_the_results": {"notes": ["The crystal is so anisotropic that its polycrystal's moduli are only a rough guide.", "The remaining notes are on the crystal's structure and ground state.", "Another structure of this formula, one from the Materials Project in space group P2_1/c, lies 7 meV per atom below the crystal."]}, "run_times": {"this_property": ["r²SCAN relaxation in a fixed cell for the elastic constants, 13 runs (22 atoms, 72 k-points): from 15 s (2 steps) to 34 s (8 steps) on 16 vCPUs (AMD EPYC), summing to 5.9 min."]}}